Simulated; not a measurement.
{"formula": "CuCd2Cl6", "space_group": "C2/m", "property": "relaxed structure and formation energy", "method": {"name": "r²SCAN+rVV10", "program": "dft", "known_error": "On layered crystals in our tests, it missed measured formation enthalpies by 0.08 eV per atom and volumes by 1.9% on average. Its competing phases and elements may have used any of our builds. Put on one zero, their energies agreed within 0.13 meV per atom in nine of ten, but about one magnetic run in fifty ended in another state."}, "notes": ["A learned potential took the relaxation's first steps, and DFT finished it. No distortion of lower symmetry was looked for, except any that an order of spins or orbitals brings, so the crystal may be unstable against one.", "The hull is built from a list of measured and predicted phases of these elements, in the same method. Most of those were relaxed by a learned potential and then loosely by DFT, which in a few left the potential's cell as it was.", "In our tests the cohesive energies of 22 transition metals missed by 0.4 eV per atom on average, and a compound carries its elements' errors in proportion.", "A label such as Cl1 counts that element's sites, in the structure's order.", "The formation energy is relative to fcc Cu, hcp Cd and Cl₂ molecules.", "Our list of phases has no other structure of this formula, so none was compared.", "Without a U, the gap in r²SCAN+rVV10 of a compound with moments on an open d shell can be several times too narrow.", "r²SCAN+rVV10 can choose the wrong magnetic order, or give one to a crystal that really has none."], "caution": "Some of these results are doubtful; see the notes after them.", "structure": {"cell": {"a": 13.127, "b": 3.788, "c": 8.69, "beta": 104.05}, "sites": [["Cu", "2a", 0, 0, 0], ["Cd", "4i", 0.3218, 0, 0.6853], ["Cl", "4i", 0.0291, 0, 0.2691], ["Cl", "4i", 0.3196, 0, 0.3801], ["Cl", "4i", 0.3672, 0, 0.9862]], "relaxed_in": "r²SCAN+rVV10", "before_relaxation": {"source": "a calculated one from the Alexandria database", "space_group": "C2/m", "cell": {"a": 14.154, "b": 3.875, "c": 9.326, "beta": 108.89}, "sites": [["Cu", "2a", 0, 0, 0], ["Cd", "4i", 0.3257, 0, 0.682], ["Cl", "4i", 0.0316, 0, 0.258], ["Cl", "4i", 0.3107, 0, 0.3886], ["Cl", "4i", 0.3734, 0, 0.9722]]}}, "values": {"formation_energy_eV_per_atom": -1.184, "energy_above_hull_meV_per_atom": 37, "cohesive_energy_eV_per_atom": 2.81, "band_gap_eV": 0.34, "gap_is_direct": false, "least_direct_gap_eV": 0.48, "density_g_per_cm3": 3.97, "volume_Å3_per_atom": 23.29, "magnetic_order": "ferromagnetic", "kind_of_order_is_decided_in_this_method": false, "net_moment_μB_per_formula_unit": 1.0, "dimensions_of_bonding": 2, "is_polar": false, "nearest_neighbours_Å": {"Cu–Cl": 2.28, "Cd–Cl": 2.54}, "neighbours": {"Cu": "6 Cl (2 at 2.28 and 4 at 2.56 Å, the nearest two 180° apart) [CuCl₆ octahedron, uneven bonds, angles 84 to 96°]", "Cd": "6 Cl at 2.54 to 2.68 Å [CdCl₆ octahedron, angles 82 to 102°]", "Cl1": "1 Cu at 2.28 Å and 2 Cd at 2.68 Å", "Cl2": "3 Cd (2 at 2.62 and 1 at 2.65 Å)", "Cl3": "1 Cd at 2.54 Å and 2 Cu at 2.56 Å"}, "shortest_distances_of_other_pairs_Å": {"Cu–Cd": 3.66, "Cu–Cu": 3.79, "Cd–Cd": 3.79}, "lowest_mixture_of_other_formulas": [{"formula": "CdCl2", "space_group": "R-3m", "share_of_atoms": 0.667, "formation_energy_eV_per_atom": -1.429, "structure_is_from": "the Materials Project"}, {"formula": "CuCl2", "space_group": "C2/m", "share_of_atoms": 0.333, "formation_energy_eV_per_atom": -0.804, "structure_is_from": "the Materials Project"}], "energy_above_that_mixture_meV_per_atom": 37}, "notes_on_the_results": {"notes": ["Another state ties with parallel spins, which are shown by convention.", "Through its 6 Cl, Cu shares edges with 2 Cu and 4 Cd. Through its 6 Cl, Cd shares edges with 2 Cu and 4 Cd.", "The strongest bonds, judged by their lengths, form layers, and the shortest contact between those is Cl–Cl at 3.63 Å.", "The magnetic order is undecided, since the lowest states are too close to rank with confidence.", "The band gap is indirect, from the zone-boundary point k = (1, 0, −0.5) to the zone-boundary point k = (0, 0, 0.5). Both edges of the gap belong to the minority spin. The least direct gap within one spin lies at the zone-boundary point k = (0, 0, 0.5). Here k is in the reciprocal axes of the conventional cell."]}, "run_times": {"relaxation_and_ground_state": ["The learned potential PET-MAD, first guess at the structure, which DFT may not use (9 atoms): 18 s on 4 vCPUs (Intel Xeon).", "r²SCAN+rVV10 single point, 5 runs (9 atoms): from 10 s (60 k-points, light settings) to 19 s (48 k-points, spin-polarised) on 4 vCPUs (Intel Xeon), summing to 75 s.", "r²SCAN+rVV10 single point, 13 runs (spin-polarised): from 6 s (18 atoms, 40 k-points, light settings) to 53 s (18 atoms, 48 k-points, light settings) on 16 vCPUs (Intel Xeon), summing to 3.7 min.", "r²SCAN+rVV10 relaxation, 4 runs (spin-polarised): from 13 s (9 atoms, 200 k-points, 2 steps) to 23 s (9 atoms, 240 k-points, 2 steps) on 16 vCPUs (Intel Xeon), summing to 73 s.", "r²SCAN+rVV10 single point with band energies, 2 runs (9 atoms, 240 k-points, spin-polarised): 18 s (bands at 43 k-points) and 51 s (bands at 178 k-points) on 16 vCPUs (Intel Xeon).", "Together these used 1.7 vCPU-hours."]}}